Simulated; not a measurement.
{"formula": "Zr3NbFe8", "space_group": "R3m", "property": "plasma frequency and Fermi velocity", "method": {"name": "r²SCAN", "program": "The DFT code and BoltzTraP2 26.3.1", "known_error": "In our tests on 28 metals, its plasma frequencies missed the measured ones by 13% in the median and were mostly too high, most of all in the magnets Fe and FeSn, at 1.7 and 2.6 times the measured."}, "notes": ["BoltzTraP2 interpolated the bands from 826 irreducible k-points. The sums over the Fermi surface are at 300 K, without spin–orbit coupling. The plasma frequency is Drude's, unscreened. All electrons are taken to have one mean free path λ, which isn't calculated. Correlations that make electrons heavier are left out.", "These are the figures of the magnetic order that is given, and can change much with that order.", "The remaining notes are on the crystal's structure and ground state.", "r²SCAN puts the magnetic metals Cr, Fe and Co too low in energy beside many of their compounds, so one that has been made can seem unstable, most of all where that element is among its competing phases.", "r²SCAN can give a metal moments that are too large, or that the real one lacks, and can choose the wrong order."], "structure": {"cell": {"a": 4.984, "c": 24.422}, "sites": [["Zr", "3a", 0, 0, 0], ["Zr", "3a", 0, 0, 0.1259], ["Zr", "3a", 0, 0, 0.5022], ["Nb", "3a", 0, 0, 0.6263], ["Fe", "3a", 0, 0, 0.3134], ["Fe", "3a", 0, 0, 0.8136], ["Fe", "9b", 0.1669, 0.8331, 0.3961], ["Fe", "9b", 0.1666, 0.8334, 0.8977]], "relaxed_in": "r²SCAN", "starting_structure": "a calculated one from the Alexandria database"}, "values": {"plasma_frequency_eV": 3.28, "rms_fermi_velocity_1e5_m_per_s": 2.99, "resistivity_times_mean_free_path_1e-16_ohm_m2": 14.5, "lowest_plasma_frequency_eV": 3.05, "highest_plasma_frequency_eV": 3.39, "resistivity_times_mean_free_path_along_best_axis_1e-16_ohm_m2": 13.5, "resistivity_times_mean_free_path_along_worst_axis_1e-16_ohm_m2": 16.7, "spin_polarisation_of_current_percent": 5}, "ground_state": {"method": "r²SCAN", "program": "dft", "energy_above_hull_meV_per_atom": 15, "magnetic_order": "ferrimagnetic"}, "notes_on_the_results": {"notes": ["The plasma frequency is 3.39 eV in the ab plane and 3.05 along c, with a root mean square of 3.28.", "The resistivity times λ is 13.5 × 10⁻¹⁶ Ω m² in the ab plane and 16.7 along c, with a harmonic mean of 14.5.", "The mean plasma frequency is 2.38 eV for the majority spin and 2.26 eV for the minority spin, which add in squares. In these sums the two spins have 0.38 and 0.30 states per eV and atom, with root-mean-square velocities of 2.90 and 3.11 × 10⁵ m/s. With one relaxation time, the current's spin polarisation is 5%, in favour of the majority spin."]}, "run_times": {"this_property": ["r²SCAN single point with band energies, 10 runs (12 atoms, 500 k-points, spin-polarised): from 31 s (bands at 58 k-points) to 89 s (bands at 320 k-points) on 16 vCPUs (AMD EPYC), summing to 9.4 min.", "BoltzTraP2, band interpolation and Boltzmann transport, 4 runs (12 atoms): from 5 s (16 bands, 58 irreducible k-points) to 10 s (17 bands, 826 irreducible k-points) on 4 vCPUs (AMD EPYC), summing to 27 s.", "Together these used 2.5 vCPU-hours."]}}